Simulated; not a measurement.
{"material": "amorphous Hf₂₈Al₂₁Zr₂₁Te₃₀ oxide", "family": "optical oxide films and glasses", "design": {"base": "Zr", "second": "Al", "second_percent": 21, "third": "Hf", "third_percent": 28, "fourth": "Te", "fourth_percent": 30}, "nominal_atomic_percent": {"Al": 7.25, "Hf": 9.67, "O": 65.46, "Te": 10.36, "Zr": 7.25}, "method": "One cell of this glass, which learned potentials quenched from the melt and DFT then relaxed. One cell's values scatter about the glass's. Springs kept the hot anions from pairing. So fast a quench leaves more disorder than a real glass has, and the composition may really crystallise or unmix. VASP then calculated the cells in r²SCAN+rVV10 at one k-point, without spin. A cell counts as relaxed if no force is over 0.15 eV/Å. A learned potential proposes how the ions follow a strain or a field, and directions in which it slides are pinned. That can leave one cell's modulus a fifth too high. The moduli are Voigt's averages, an upper bound. Neighbours are counted within 1.32 times the cation's usual distance to its three nearest anions, and their means are over the cations. The mean bond length averages each kind of bond's median. The formation energy is from the elements' crystals and molecules, whose runs had their own cutoff and k-meshes, with no correction. The electrons' responses are plain r²SCAN's. The spectrum is of independent electrons on a finer mesh, with the empty bands raised by HSE06's shift. Tauc's line is fitted where α is 30,000 to 200,000 per cm, and no gap is given where it ends well below the cells' lowest transitions. The index is at 633 nm, from ε∞ in a finite field, with that spectrum's dispersion.", "check_against_measurements": {"summary": "Against measurements on dense films and bulk glasses of oxides and oxynitrides, this method's mean error, and its root-mean-square error in a change, were: density 1% low and 5% (45 cases); Young's modulus 18% low and 21% (29 cases); index 1% high and 3% (34 cases); dielectric constant κ 3% low and 37% (76 cases); Tauc gap 13% low and 23% (31 cases, and 1 with no value). Over amorphous materials of all sorts, they were 1% high and 2% for 50 bond lengths, and 1% high and 13% for 53 coordination numbers. No formation energy or thermal conductivity was compared.", "properties": {"density": {"bar": "met", "least_change_taken_as_resolved": "12%"}, "Young's modulus": {"bar": "missed, with an error in a change of 21% (23% among films), against a bar of 11% and 64% for predicting no change", "least_change_taken_as_resolved": "26%"}, "refractive index": {"bar": "missed, with an error in a change of 4.1% among films, against a bar of 3.5% and 19% for predicting no change", "least_change_taken_as_resolved": "7%"}, "dielectric constant κ": {"bar": "missed, with an error in a change of 37% (45% among films), against a bar of 15% and 90% for predicting no change", "least_change_taken_as_resolved": "57%"}, "Tauc gap": {"bar": "missed, with an error in a change of 23%, against a bar of 9% and 39% for predicting no change", "least_change_taken_as_resolved": "26%"}, "mean bond length": {"bar": "missed, with an error in a change of 2.7% among films, against a bar of 2% and 22% for predicting no change", "least_change_taken_as_resolved": "4%"}, "mean coordination number": {"bar": "missed, with an error in a change of 13% (15% among films), against a bar of 10% and 69% for predicting no change", "least_change_taken_as_resolved": "17%"}}}, "atoms_in_the_cell": {"Al": 8, "Hf": 10, "O": 66, "Te": 10, "Zr": 7}, "density_g_per_cm3": 5.984, "youngs_modulus_gpa": 95.121, "mean_coordination": 5.171, "mean_bond_length_angstrom": 2.009, "formation_energy_ev_per_atom": -2.81, "static_dielectric_constant": 14.516, "refractive_index": 2.011, "tauc_gap_ev": 4.204, "bulk_modulus_gpa": 68.161, "shear_modulus_gpa": 37.526, "electronic_dielectric_constant": 3.894, "hse06_gap_between_levels_at_gamma_ev": 4.353, "failures": [], "structure_from_the_learned_potential": {"cubic_cell_side_angstrom": 11.105, "positions_angstrom": {"Al": [[6.468, 1.268, 7.938], [1.315, 1.079, 0.932], [4.71, 3.936, 7.468], [9.436, 2.315, 5.333], [8.913, 9.25, 1.482], [7.026, 6.7, 11.032], [1.718, 9.937, 9.759], [3.655, 1.033, 9.012]], "Hf": [[5.548, 9.263, 2.569], [0.781, 9.478, 1.991], [6.905, 4.149, 1.734], [3.752, 7.361, 0.555], [9.795, 8.159, 9.892], [2.993, 7.16, 8.443], [10.745, 10.869, 4.58], [7.87, 4.255, 9.148], [8.501, 1.209, 10.483], [1.149, 8.093, 5.807]], "O": [[5.223, 9.047, 0.506], [7.497, 6.729, 9.195], [10.646, 3.628, 5.2], [3.906, 1.877, 3.316], [8.18, 8.096, 0.174], [10.341, 7.211, 6.432], [0.637, 7.092, 4.093], [8.822, 5.076, 7.565], [3.779, 2.736, 8.691], [1.513, 3.38, 3.121], [3.419, 5.05, 8.232], [4.34, 0.26, 10.563], [2.059, 0.406, 9.025], [10.503, 6.429, 9.231], [1.901, 7.748, 1.772], [7.583, 4.913, 11.014], [7.616, 0.162, 7.244], [8.838, 10.992, 0.947], [10.098, 9.771, 2.916], [8.378, 4.812, 3.093], [0.273, 9.825, 6.307], [5.224, 4.686, 3.035], [3.441, 7.821, 5.27], [9.106, 9.888, 5.379], [5.167, 3.034, 1.11], [5.586, 2.385, 6.869], [6.985, 10.995, 10.192], [1.482, 10.485, 0.348], [2.525, 6.28, 10.204], [6.96, 6.402, 1.778], [10.496, 8.658, 0.72], [7.903, 3.033, 5.721], [2.581, 8.942, 7.351], [9.941, 0.655, 9.145], [8.786, 9.174, 8.602], [2.926, 5.395, 1.332], [1.242, 3.936, 9.796], [6.658, 6.722, 4.471], [6.81, 0.76, 4.65], [3.036, 8.684, 9.994], [3.442, 10.887, 5.662], [0.204, 9.309, 9.122], [0.998, 0.445, 2.55], [8.033, 2.382, 0.946], [9.596, 3.163, 9.629], [1.568, 6.621, 7.16], [0.041, 1.791, 11.087], [5.263, 6.474, 10.873], [6.09, 4.639, 8.33], [4.687, 4.875, 5.898], [5.491, 9.465, 4.575], [6.919, 8.508, 6.89], [7.072, 2.667, 3.112], [3.734, 10.472, 2.365], [9.539, 1.343, 3.829], [4.908, 7.302, 7.964], [5.035, 0.224, 8.235], [7.556, 9.016, 2.674], [1.262, 1.353, 4.979], [1.409, 9.665, 4.083], [7.23, 2.274, 9.17], [2.741, 2.095, 0.915], [10.117, 1.046, 6.321], [4.517, 7.526, 2.532], [6.21, 0.138, 1.991], [2.746, 5.482, 3.813]], "Te": [[0.148, 2.273, 9.254], [6.669, 6.683, 7.46], [6.239, 2.596, 4.937], [1.362, 3.243, 4.989], [5.514, 9.898, 9.858], [4.221, 9.292, 6.3], [10.672, 5.685, 7.483], [1.327, 6.091, 2.623], [3.075, 4.349, 9.998], [8.121, 6.678, 3.278]], "Zr": [[2.743, 0.25, 3.881], [7.23, 10.064, 5.687], [8.011, 0.984, 2.524], [9.877, 10.432, 7.574], [4.573, 1.083, 1.359], [3.544, 3.752, 2.331], [4.643, 6.178, 4.378]]}}, "structure_relaxed_by_dft": {"cubic_cell_side_angstrom": 11.132, "positions_angstrom": {"Al": [[6.47, 1.276, 7.963], [1.346, 1.07, 0.907], [4.722, 3.942, 7.482], [9.478, 2.329, 5.355], [8.93, 9.27, 1.472], [7.042, 6.702, 11.046], [1.719, 9.96, 9.781], [3.666, 1.041, 9.049]], "Hf": [[5.566, 9.282, 2.594], [0.762, 9.509, 2.001], [6.913, 4.145, 1.73], [3.757, 7.384, 0.567], [9.821, 8.18, 9.921], [3.012, 7.174, 8.463], [10.75, 10.892, 4.615], [7.886, 4.268, 9.155], [8.512, 1.214, 10.513], [1.141, 8.12, 5.825]], "O": [[5.207, 9.092, 0.521], [7.506, 6.732, 9.205], [10.7, 3.625, 5.19], [3.909, 1.882, 3.308], [8.195, 8.104, 0.16], [10.383, 7.227, 6.456], [0.67, 7.137, 4.094], [8.863, 5.088, 7.586], [3.803, 2.747, 8.723], [1.528, 3.383, 3.121], [3.435, 5.067, 8.262], [4.349, 0.255, 10.6], [2.068, 0.41, 9.064], [10.537, 6.459, 9.228], [1.906, 7.788, 1.79], [7.579, 4.909, 11.029], [7.635, 0.169, 7.289], [8.852, 11.012, 0.929], [10.1, 9.835, 2.917], [8.319, 4.803, 3.149], [0.268, 9.849, 6.335], [5.215, 4.688, 3.02], [3.461, 7.859, 5.273], [9.121, 9.913, 5.415], [5.19, 3.034, 1.107], [5.603, 2.39, 6.877], [6.978, 11.03, 10.25], [1.474, 10.496, 0.342], [2.541, 6.288, 10.232], [6.983, 6.392, 1.768], [10.514, 8.681, 0.727], [7.934, 3.037, 5.727], [2.596, 8.956, 7.356], [9.968, 0.671, 9.182], [8.806, 9.209, 8.645], [2.922, 5.44, 1.359], [1.25, 3.945, 9.792], [6.648, 6.74, 4.461], [6.821, 0.767, 4.688], [3.034, 8.705, 10.004], [3.442, 10.89, 5.648], [0.204, 9.334, 9.143], [1.03, 0.446, 2.53], [8.067, 2.38, 0.951], [9.622, 3.179, 9.667], [1.567, 6.649, 7.196], [0.076, 1.807, 11.1], [5.272, 6.513, 10.896], [6.113, 4.642, 8.333], [4.677, 4.889, 5.911], [5.525, 9.49, 4.596], [6.968, 8.511, 6.916], [7.067, 2.639, 3.101], [3.766, 10.498, 2.382], [9.561, 1.344, 3.86], [4.936, 7.324, 7.978], [5.043, 0.23, 8.27], [7.574, 8.989, 2.652], [1.27, 1.365, 4.979], [1.376, 9.709, 4.094], [7.251, 2.279, 9.191], [2.778, 2.081, 0.898], [10.148, 1.051, 6.35], [4.53, 7.547, 2.534], [6.249, 0.12, 2.016], [2.726, 5.503, 3.835]], "Te": [[0.13, 2.287, 9.275], [6.686, 6.704, 7.468], [6.279, 2.603, 4.946], [1.382, 3.246, 4.983], [5.522, 9.933, 9.909], [4.223, 9.318, 6.307], [10.706, 5.697, 7.498], [1.333, 6.126, 2.629], [3.071, 4.362, 10.008], [8.11, 6.672, 3.28]], "Zr": [[2.735, 0.251, 3.873], [7.242, 10.096, 5.736], [8.056, 0.98, 2.529], [9.908, 10.461, 7.615], [4.616, 1.077, 1.38], [3.539, 3.75, 2.295], [4.637, 6.175, 4.377]]}}, "run_times": ["melt and quench on the learned potential PET-MAD-S 1.6 (with VASP's single points, to correct its pressure), 6 runs (99 to 104 atoms): 3,908 to 11,947 s each on 4 vCPUs (AMD EPYC, Intel Xeon).", "r²SCAN+rVV10 relaxation in VASP, 6 runs (99 to 104 atoms): 443 to 2,697 s each on 16 vCPUs (AMD EPYC, Intel Xeon).", "r²SCAN response to a field in VASP, 4 runs (99 to 104 atoms): 1,181 to 5,553 s each on 16 vCPUs (AMD EPYC, Intel Xeon).", "r²SCAN+rVV10 force constants in VASP, 4 runs (99 to 104 atoms): 503 to 1,155 s each on 16 vCPUs (AMD EPYC).", "r²SCAN+rVV10 elastic constants in VASP, 6 runs (99 to 104 atoms): 784 to 2,146 s each on 16 vCPUs (AMD EPYC, Intel Xeon).", "HSE06 levels in VASP, 4 runs (99 to 104 atoms): 182 to 371 s each on 16 vCPUs (AMD EPYC, Intel Xeon).", "r²SCAN optical spectrum in VASP, 4 runs (99 to 104 atoms): 617 to 943 s each on 16 vCPUs (AMD EPYC, Intel Xeon)."]}